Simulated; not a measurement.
{"formula": "C12H24Cl2CuMn2N4O8", "space_group": "P-1", "property": "orbital make-up of the electronic states", "method": {"name": "r²SCAN+rVV10, with Löwdin's projections of the states", "program": "our DFT code", "known_error": "In our tests on 61 crystals, our DFT code and VASP agreed within 0.05 eV on a centre and 1 point on a share nine times in ten, but another choice of orbitals often changes a share by 10 to 60% of itself, and typically moves a centre by 0.1 eV, or by 0.3 for an early metal's d and 0.7 for a metal's p."}, "notes": ["Our DFT code projects the states on free atoms' orbitals, made orthogonal by Löwdin's method, and our own script averages over energy, so counts and shares are approximate.", "A shell's centre is the mean energy of the middle 80% of its filled states, over all its element's atoms, and its marks are the means around their 10% and 90% points. Its count includes its share of the bonds, so a formally empty shell has one too.", "Energies are from the valence-band top, and states are counted down to −12 eV. A shell may have gaps between its marks, so its centre is a mean and needn't be a level. Weight in a distant band can pull a mark far out, and the centre too.", "The shares of the highest filled and the lowest empty state are means over any states that are degenerate with them. Those within 0.3 eV can differ, since a flatter band nearby can outweigh that state.", "The rest of the states lies in shells that aren't named, such as most elements' outer s, or in no orbital, as between the atoms. Most metals' empty p shells aren't projected on, so their neighbours' counts and shares take in part of that weight.", "The remaining notes are on the crystal's structure and ground state.", "Without a U, the gap in r²SCAN+rVV10 of a compound with moments on an open d shell can be several times too narrow.", "r²SCAN+rVV10 can choose the wrong magnetic order, or give one to a crystal that really has none."], "caution": "Some of these results are doubtful; see the notes after them.", "values": {"filled_shells": {"N 2p": {"electrons_per_atom": 4.0, "centre_eV": -6.88, "lower_mark_eV": -9.8, "upper_mark_eV": -3.2}, "H 1s": {"electrons_per_atom": 0.6, "centre_eV": -6.89, "lower_mark_eV": -10.3, "upper_mark_eV": -4.3}, "Cu 3d": {"electrons_per_atom": 9.3, "centre_eV": -3.08, "lower_mark_eV": -5.2, "upper_mark_eV": -1.7}, "Mn 3d": {"electrons_per_atom": 5.2, "centre_eV": -2.15, "lower_mark_eV": -4.6, "upper_mark_eV": -0.5}, "C 2p": {"electrons_per_atom": 2.5, "centre_eV": -6.7, "lower_mark_eV": -9.4, "upper_mark_eV": -4.1}, "O 2p": {"electrons_per_atom": 4.7, "centre_eV": -4.96, "lower_mark_eV": -8.8, "upper_mark_eV": -2.5}, "Cl 3p": {"electrons_per_atom": 5.7, "centre_eV": -3.24, "lower_mark_eV": -4.4, "upper_mark_eV": -1.7}}, "shares_within_0.3_eV_of_the_valence_band_top_percent": {"Mn 3d": 62, "O 2p": 28, "C 2p": 4, "H 1s": 1, "the rest": 5}, "shares_within_0.3_eV_of_the_conduction_band_bottom_percent": {"Cu 3d": 55, "N 2p": 33, "H 1s": 2, "C 2p": 2, "the rest": 8}, "shares_of_the_highest_filled_state_percent": {"Mn 3d": 61, "O 2p": 29, "C 2p": 4, "H 1s": 1, "the rest": 5}, "shares_of_the_lowest_empty_state_percent": {"Cu 3d": 55, "N 2p": 32, "H 1s": 2, "C 2p": 2, "the rest": 8}, "other_spins_edge_below_the_valence_band_top_eV": 0.0, "other_spins_edge_above_the_conduction_band_bottom_eV": 1.79, "top_and_bottom_have_opposite_spins": false}, "structure": {"cell": {"a": 6.536, "b": 8.215, "c": 10.777, "alpha": 110.88, "beta": 95.15, "gamma": 107.15}, "sites": [["N", "2i", 0.1315, 0.9479, 0.1514], ["N", "2i", 0.2323, 0.2529, 0.0599], ["H", "2i", 0.0399, 0.7133, 0.2069], ["H", "2i", 0.1016, 0.6721, 0.0439], ["H", "2i", 0.1089, 0.0298, 0.2427], ["H", "2i", 0.173, 0.0597, 0.5997], ["H", "2i", 0.2071, 0.3467, 0.1448], ["H", "2i", 0.2965, 0.9822, 0.1573], ["H", "2i", 0.302, 0.4567, 0.9736], ["H", "2i", 0.2937, 0.2307, 0.8698], ["H", "2i", 0.3114, 0.0411, 0.4663], ["H", "2i", 0.3828, 0.2452, 0.0845], ["H", "2i", 0.4369, 0.8568, 0.3092], ["H", "2i", 0.494, 0.3447, 0.7561], ["Cu", "1a", 0, 0, 0], ["Mn", "2i", 0.1134, 0.6405, 0.6374], ["C", "2i", 0.0234, 0.7478, 0.1183], ["C", "2i", 0.1995, 0.2714, 0.5274], ["C", "2i", 0.2169, 0.3075, 0.9441], ["C", "2i", 0.2936, 0.1404, 0.5598], ["C", "2i", 0.3097, 0.6561, 0.3903], ["C", "2i", 0.4895, 0.757, 0.3368], ["O", "2i", 0.0847, 0.2157, 0.409], ["O", "2i", 0.1589, 0.5104, 0.3049], ["O", "2i", 0.2348, 0.4272, 0.6218], ["O", "2i", 0.3176, 0.7244, 0.5159], ["Cl", "2i", 0.3139, 0.867, 0.8554]], "relaxed_in": "r²SCAN+rVV10", "starting_structure": "a measured one from the Crystallography Open Database"}, "ground_state": {"method": "r²SCAN+rVV10", "program": "our DFT code", "energy_above_hull_meV_per_atom": 115, "magnetic_order": "ferrimagnetic", "kind_of_order_is_decided_in_this_method": false}, "notes_on_the_results": {"notes": ["What a shell has below the lowest energy that is counted, as in the 2s bands of N, O and F, is left out, so its count can be short. That limit may run through a band here, so the marks and centres of H 1s may depend on it.", "The remaining notes are on the crystal's structure and ground state.", "The magnetic order is undecided, since the lowest states are too close to rank with confidence."]}, "run_times": {"this_property": ["Our DFT code, r²SCAN+rVV10 single point with density of states (53 atoms, 48 k-points, 432-point k-mesh for the density of states, spin-polarised): 14 min on 16 vCPUs (AMD EPYC)."]}}